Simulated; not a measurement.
{"material": "rutile TiO₂, as a (101) film clamped to the lattice of IrO₂", "wanted": "its permittivity, soft modes and gap, as a capacitor's dielectric", "series": ["rutile TiO₂, as a (hkl) film clamped to the lattice of IrO₂: the film's plane changes", "rutile TiO₂, as a (101) film clamped to the lattice of an electrode: the electrode changes", "rutile TiO₂, as a (101) film strained towards the lattice of IrO₂: the share of the misfit changes"], "method": "Plane-wave PAW DFT in VASP 6.6.1 (a patched build, r10), at 0 K and without spin, in a neutral periodic cell, Ti₈O₁₆. It has a cutoff of 600 eV, mostly the GW potentials, a correction for Pulay stress, and 16 k-points, moved a quarter of a step off Γ. The learned potential PET-MAD searched for distortions from 33 shaken starts, and PBEsol relaxed its lowest minimum. Each functional relaxed the atoms and the lattice itself, and went on downhill wherever a vibration at Γ was unstable, alone or with a strain, whose stiffness was taken from the learned potential. So only distortions with this cell's period were tried. The film is a bulk cell with no surfaces, which can stretch and shear out of its plane. Its strain is counted from the stress-free cell's lattice in the same functional, made tetragonal at its own volume, and is positive in tension. The electrode gives only its lattice, which is relaxed in that functional without spin. The misfit is between the two crystals' lattices, each averaged to its ideal phase's symmetry. Force constants are by central differences: along all 69 directions in PBEsol, and along the soft and polar ones (15 in r²SCAN+rVV10 and 15 in the LDA) in the others, with PBEsol's between the rest. Optical permittivities and Born charges are by perturbation theory, which VASP doesn't have for meta-GGAs. So each permittivity that is labelled r²SCAN+rVV10 has that functional's structure and forces, but PBEsol's optical part and Born charges on that structure. For fields of 1 MV/cm, the atoms are relaxed at fixed strain under the field's forces on their zero-field Born charges, with the symmetry that the field leaves. Gaps are on a finer mesh through Γ. A hybrid's is for the r²SCAN+rVV10 structure, as PBEsol's gap there plus the hybrid's change from it on a coarse mesh. The dielectric-dependent hybrid is PBE0 with its share of exact exchange set to 1 over PBEsol's mean optical permittivity there. G₀W₀'s gap is likewise PBEsol's plus its change, from PBEsol's orbitals in the primitive cell, with full-frequency screening and the basis extrapolated from cutoffs of 250 and 400 eV.", "definitions": "Permittivities are relative and at fixed strain, for one domain with classical ions at 0 K, and have no part from moving walls, hopping defects or carriers. a, b and c are the conventional axes of the ideal rutile structure, as this cell deforms them. Where it shears them, values along a, b and c are along the three perpendicular directions that lie nearest to them. A mean is a third of the trace. A numerical range is for every force constant being 0.1 eV/Å² stiffer or softer, and a permittivity is given as over a value where a direction that carries a dipole is too flat to resolve. The permittivity between two fields is the change in electric displacement over the change in field, each applied to the relaxed cell. An axis's soft mode is the lowest transverse vibration that gives at least a tenth of the ions' permittivity along it, or else the one that gives most. Where several give about a tenth, a slight change in the forces can change which that is. Even with no strain, a film's plane can split equal vibrations, and so their share. A negative frequency is an imaginary one. A polar distortion is one that allows a polarisation which the ions on their ideal sites wouldn't, and may be only a dopant's off-centring. Shifts are from the nearest ideal sites, less the anions' mean shift. Their polarisation has no part from the electrons, and includes that of the atoms that move around a dopant or vacancy, which isn't ferroelectricity. Space groups hold within 0.012 Å, and coordinations are Hoppe's effective ones. A cell's framework is the bonds of the cations on Ti's sites, up to 1.3 times each one's mean length. The cell counts as its phase while it keeps most of the ideal framework's bonds, gains few others, and keeps roughly its shape, so it may be tilted, distorted, or rebuilt around a dopant.", "known_errors": ["Against measurements, where the first method is judged by marks that were set beforehand. In these checks alone, a cell with any polar distortion counts as having a 1/ε of 0, since none of the measured crystals is ferroelectric.", "1/ε of rutile, anatase, SnO₂ and GeO₂ at room temperature, in r²SCAN+rVV10, PBEsol and the LDA: 7 values are off by a mean 27%, 31% and 21%, or with signs −23%, −31% and −19% (mark 20%). That misses.", "1/ε of rutile, titanates and BaZrO₃ under 50 K, in r²SCAN+rVV10, PBEsol and the LDA: 6 values are off by a mean 32%, 49% and 31%, or with signs −27%, −49% and −2.7% (mark 20%). That misses.", "1/ε between undoped oxides or their axes, in r²SCAN+rVV10, PBEsol and the LDA: 20 changes are off by 23%, 24% and 26% of their mean size (mark 50%); the sign is right in 20, 20 and 20 of 20 (mark 80%). That passes. Scored again afterwards, with each polar cell's own permittivity: 20 changes are off by 24%, 26% and 26% of their mean size; the sign is right in 20, 19 and 20 of 20.", "Anatase's soft mode under strain, with no measurement on strained rutile, in r²SCAN+rVV10, PBEsol and the LDA: 3 changes are off by 113%, 121% and 62% of their mean size (mark 50%); the sign is right in 3, 3 and 3 of 3 (mark 100%). That misses.", "SrTiO₃'s permittivity between ±1 MV/cm at room temperature, from a fit that is probably extrapolated, and which of two directions in rutile a field lowers more, in r²SCAN+rVV10, PBEsol and the LDA: 1 value is off by 39%, 54% and 17%, or with signs 39%, 54% and 17% (mark 30%); the sign is right in 1, 1 and 1 of 1 (mark 100%). That misses.", "Undoped oxides' soft modes at room temperature, in r²SCAN+rVV10, PBEsol and the LDA: 11 values are off by a mean 17%, 27% and 15%, or with signs −14%, −27% and −9% (mark 15%). That misses.", "Lattice constants from rutile to RuO₂, IrO₂ and SnO₂, in r²SCAN+rVV10, PBEsol and the LDA: 6 changes are off by 10%, 17% and 16% of their mean size (mark 20%); the sign is right in 6, 6 and 6 of 6 (mark 100%). That passes.", "Undoped oxides' lattice constants at room temperature, in r²SCAN+rVV10, PBEsol and the LDA: 12 values are off by a mean 0.2%, 0.3% and 1.2%, or with signs −0.2%, −0.3% and −1.2% (mark 0.5%). That passes.", "Undoped oxides' optical permittivity, which for the first method is PBEsol's on its structure, in r²SCAN+rVV10, PBEsol and the LDA: 7 values are off by a mean 15%, 16% and 15%, or with signs 15%, 16% and 15% (mark 10%). That misses.", "Undoped oxides' gaps, mostly optical ones, in HSE06, the dielectric-dependent hybrid, r²SCAN+rVV10, PBEsol and the LDA: 18 values are off by a mean 8%, 6%, 29%, 42% and 40%, or with signs −2.6%, 3.0%, −29%, −42% and −40% (mark 10%); 11 changes are off by 38%, 20%, 38%, 48% and 43% of their mean size (mark 50%); the sign is right in 10, 11, 10, 9 and 10 of 11 (mark 80%). That passes.", "Undoped rutile TiO₂ is much too soft here. Its permittivity in r²SCAN+rVV10 is about 270 along a and 440 along c, against a measured 90 and 167 at room temperature, and 115 and 251 at 4 K (Samara and Peercy). So it probably turns polar too readily with strain or dopants. In PBEsol even the stress-free crystal distorts, by its vibration at (½, ½, ¼), which the real one doesn't.", "A ferroelectric cell's permittivity is that of one frozen domain. So a dopant or strain that makes it more polar can lower it here, and yet raise it at room temperature, by bringing the Curie point nearer. No such permittivity has a check against measurements.", "A finer k-mesh moved a soft mode's force constant by up to 0.1 eV/Å² in rutile, anatase and SrTiO₃, which is about 3% of a permittivity of 100, and 30% of one of 1,000. Equivalent axes can differ by as much. Four cases were repeated whole on finer meshes, which moved their gaps by under 1%.", "In the first 63 repeats in Quantum ESPRESSO, with other potentials, PBEsol's 1/ε differed by a median 3%. Soft crystals differed more: KTaO₃'s permittivity was about 330 here and 2,500 there, and BaO's 109 and 75.", "The learned potential slightly favours polar forms. Of the first 135 cells that were searched again from another seed, two ended lower, by 1 and 4 meV per formula unit. "], "static_permittivity_normal_to_the_film": {"r²SCAN+rVV10": 331, "PBEsol": 690, "LDA": 262}, "static_permittivity_along_a_b_c": {"r²SCAN+rVV10": [260, 166, 321], "PBEsol": [423, 207, 640], "LDA": [208, 133, 260]}, "mean_static_permittivity": {"r²SCAN+rVV10": 249, "PBEsol": 423, "LDA": 200}, "principal_static_permittivities": {"r²SCAN+rVV10": [166, 248, 334], "PBEsol": [207, 366, 690], "LDA": [133, 202, 266]}, "optical_permittivity_along_a_b_c": {"PBEsol on the r²SCAN+rVV10 structure": [7.59, 7.33, 8.81], "PBEsol": [7.56, 7.29, 8.8], "LDA": [7.63, 7.36, 8.83]}, "normal to the film": {"static_permittivity's_numerical_range": {"r²SCAN+rVV10": [310, 355], "PBEsol": [600, 800], "LDA": [249, 276]}, "permittivity_between_fields_of_±1_MV_per_cm": {"r²SCAN+rVV10": 255, "PBEsol": 327, "LDA": 223}, "polarisation_gained_in_each_field_uC_per_cm2": {"r²SCAN+rVV10": [22.45, 22.45], "PBEsol": [28.86, 28.86], "LDA": [19.68, 19.68]}, "energy_stored_in_each_field_J_per_cm3": {"r²SCAN+rVV10": [9.91, 9.91], "PBEsol": [10.56, 10.56], "LDA": [9.04, 9.04]}}, "soft_mode_along_a_b_c_per_cm": {"r²SCAN+rVV10": [113, 140, 113], "PBEsol": [80, 125, 80], "LDA": [126, 155, 126]}, "its_share_of_the_ions'_permittivity": {"r²SCAN+rVV10": [0.82, 0.96, 0.26], "PBEsol": [0.58, 0.95, 0.66], "LDA": [0.88, 0.95, 0.15]}, "the_cell's_lowest_and_highest_optical_vibration_per_cm": {"PBEsol": [33, 808]}, "gap_eV": {"r²SCAN+rVV10": 2.26, "PBEsol": 1.88, "LDA": 1.87, "HSE06": 3.44, "dielectric-dependent hybrid": 3.02, "G₀W₀": 3.54}, "dielectric-dependent_hybrid's_share_of_exact_exchange": 0.126, "space_group": {"r²SCAN+rVV10": "P2_1/c", "PBEsol": "P2_1/c", "LDA": "P2_1/c"}, "a_b_c_A": {"r²SCAN+rVV10": [4.63, 4.474, 2.959], "PBEsol": [4.637, 4.472, 2.949], "LDA": [4.603, 4.44, 2.927]}, "angles_deg": {"r²SCAN+rVV10": [90.0, 89.6, 90.0], "PBEsol": [90.0, 89.5, 90.0], "LDA": [90.0, 89.6, 90.0]}, "volume_per_formula_unit_A3": {"r²SCAN+rVV10": 30.65, "PBEsol": 30.58, "LDA": 29.91}, "mean_polar_shift_of_Ti_along_a_b_c_A": {"r²SCAN+rVV10": [0.0, 0.0, 0.0], "PBEsol": [0.0, 0.0, 0.0], "LDA": [0.0, 0.0, 0.0]}, "as_a_film": {"normal_along_a_b_c": [0.54, 0.0, 0.84], "electrode's_a_c_A": {"r²SCAN+rVV10": [4.474, 3.161], "PBEsol": [4.472, 3.154], "LDA": [4.44, 3.14]}, "strain_of_a_c_that_sets_the_plane_percent": {"r²SCAN+rVV10": [-2.4, 7.12], "PBEsol": [-2.63, 7.32], "LDA": [-2.46, 7.55]}, "mean_stress_in_the_plane_GPa": {"r²SCAN+rVV10": -3.2, "PBEsol": -3.5, "LDA": -3.0}, "energy_over_the_stress-free_cell_meV_per_formula_unit": {"r²SCAN+rVV10": 9.0, "PBEsol": 10.7, "LDA": 8.2}}, "what_explains_them_in_r²SCAN+rVV10": {"by_element": {"Ti": {"mean_bond_A": 1.949, "shortest_bond_A": 1.942, "coordination": 6.0, "largest_shift_A": 0.0, "mean_PBEsol_born_charge_along_a_b_c_e": [6.51, 6.18, 7.61]}, "O": {"largest_shift_A": 0.06, "mean_PBEsol_born_charge_along_a_b_c_e": [-3.25, -3.09, -3.8]}}, "framework's_bonds": {"ideal": 48, "lost": 0, "new": 0}, "valence_edge": {"over_the_mean_potential_at_the_oxygen_cores_eV": 122.76, "elements'_shares": {"O": 0.97}}, "conduction_edge": {"over_the_mean_potential_at_the_oxygen_cores_eV": 125.01, "elements'_shares": {"Ti": 0.96}}}, "changes": {"from": "rutile TiO₂, as a (101) film at 0% biaxial strain", "1000 over the static permittivity normal to the film": {"r²SCAN+rVV10": 0.4, "PBEsol": 0.1, "LDA": 0.4, "methods_agree_on_the_sign": "too close to tell"}, "1000 over the mean static permittivity": {"r²SCAN+rVV10": 0.9, "PBEsol": 0.3, "LDA": 0.9, "methods_agree_on_the_sign": "too close to tell"}, "the permittivity between fields of ±1 MV/cm normal to the film": {"r²SCAN+rVV10": -18.0, "PBEsol": -39.0, "LDA": -15.0, "methods_agree_on_the_sign": "yes"}, "the gap, in eV": {"r²SCAN+rVV10": 0.05, "PBEsol": 0.01, "LDA": 0.03, "HSE06": 0.04, "dielectric-dependent hybrid": 0.02, "methods_agree_on_the_sign": "too close to tell"}}, "r²SCAN+rVV10_structure": {"cell_A": [[4.626, 4.474, -0.205], [4.626, -4.474, -0.205], [-4.93, 0.0, -5.705]], "fractional_positions": {"Ti": "0.3750 0.8750 0.7500; 0.1250 0.6250 0.2500; 0.8750 0.3750 0.7500; 0.2500 0.2500 0.5000; 0.6250 0.1250 0.2500; 0.0000 0.0000 0.0000; 0.7500 0.7500 0.5000; 0.5000 0.5000 0.0000", "O": "0.3838 0.1787 0.7495; 0.3662 0.5713 0.7505; 0.0537 0.7588 0.4995; 0.4463 0.7412 0.5005; 0.1162 0.3213 0.2505; 0.1338 0.9287 0.2495; 0.1963 0.4912 0.0005; 0.8662 0.0713 0.7505; 0.8838 0.6787 0.7495; 0.5537 0.2588 0.4995; 0.9463 0.2412 0.5005; 0.6338 0.4287 0.2495; 0.3037 0.0088 0.9995; 0.6963 0.9912 0.0005; 0.6162 0.8213 0.2505; 0.8037 0.5088 0.9995"}}, "notes_on_the_results": {"doubts": ["The functionals differ more than twofold on the static permittivity normal to the film."]}, "run_times": ["a search with the learned potential PET-MAD, 3 runs (12 to 24 atoms): 35 to 77 s each on 16 vCPUs (AMD EPYC).", "PBEsol relaxation in VASP, 7 runs (12 to 24 atoms): 222 to 577 s each on 16 vCPUs (AMD EPYC, Intel Xeon).", "PBEsol forces on displaced atoms in VASP, 10 runs (24 atoms): 512 to 931 s each on 16 vCPUs (AMD EPYC, Intel Xeon).", "r²SCAN+rVV10 relaxation in VASP, 3 runs (12 to 24 atoms): 954 to 1,492 s each on 16 vCPUs (AMD EPYC).", "PBEsol permittivity and Born charges by perturbation theory in VASP, 3 runs (24 atoms): 1,164 to 1,226 s each on 16 vCPUs (AMD EPYC).", "r²SCAN+rVV10 forces on displaced atoms in VASP, 6 runs (24 atoms): 607 to 923 s each on 16 vCPUs (AMD EPYC, Intel Xeon).", "r²SCAN+rVV10 relaxation under constant forces in VASP, 2 runs (24 atoms): 754 to 1,516 s each on 16 vCPUs (Intel Xeon).", "r²SCAN+rVV10 levels on a fine mesh in VASP (24 atoms): 420 s on 16 vCPUs (Intel Xeon).", "PBEsol relaxation under constant forces in VASP (24 atoms): 501 s on 16 vCPUs (AMD EPYC).", "PBEsol levels on a fine mesh in VASP, 3 runs (24 atoms): 178 to 295 s each on 16 vCPUs (AMD EPYC, Intel Xeon).", "LDA relaxation in VASP, 3 runs (12 to 24 atoms): 165 to 877 s each on 16 vCPUs (AMD EPYC, Intel Xeon).", "LDA forces on displaced atoms in VASP, 2 runs (24 atoms): 286 to 1,029 s each on 16 vCPUs (AMD EPYC, Intel Xeon).", "LDA permittivity and Born charges by perturbation theory in VASP (24 atoms): 977 s on 16 vCPUs (AMD EPYC).", "LDA relaxation under constant forces in VASP (24 atoms): 213 s on 16 vCPUs (Intel Xeon).", "LDA levels on a fine mesh in VASP (24 atoms): 271 s on 16 vCPUs (AMD EPYC).", "HSE06 single point in VASP, 2 runs (24 atoms): 598 to 667 s each on 32 vCPUs (AMD EPYC).", "dielectric-dependent hybrid single point in VASP (24 atoms): 464 s on 32 vCPUs (AMD EPYC).", "PBEsol levels corrected by G₀W₀ in VASP (6 atoms): 1,469 s on 32 vCPUs (AMD EPYC)."]}